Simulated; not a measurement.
{"formula": "Na2CS3", "space_group": "C2/c", "property": "refractive index and optical absorption", "method": {"name": "r²SCAN by independent particles, moved to HSE06's gap, without excitons, local fields, phonons or spin–orbit coupling", "program": "dft", "known_error": "In our tests on 54 crystals with direct gaps over 1.2 eV, it missed the refractive index measured below the gap by 3% on average, while Abbe numbers were about a quarter too high, and absorption near the edge was often only half the measured."}, "notes": ["Local fields, which are strong in a molecule or a molecular ion, would lower the index most along its bonds, and can halve the birefringence.", "The onsets share the error of HSE06's gap. In our tests on 150 semiconductors to which it gave 1 to 4 eV, HSE06 missed the measured gap by 0.3 eV on average, and was up to about 1 eV too narrow in ionic ones.", "Coordinates of k are in the reciprocal axes of the conventional cell.", "The remaining notes are on the crystal's structure and ground state.", "The gap in r²SCAN is typically 20 to 30% too narrow, by our tests."], "structure": {"cell": {"a": 10.006, "b": 6.329, "c": 8.511, "beta": 107.14}, "sites": [["Na", "8f", 0.1293, 0.2013, 0.108], ["C", "4e", 0, 0.5886, 0.25], ["S", "4e", 0, 0.8607, 0.25], ["S", "8f", 0.132, 0.4512, 0.3873]], "relaxed_in": "r²SCAN", "starting_structure": "a calculated one from the Materials Project"}, "values": {"refractive_index_at_long_wavelengths": 2.0, "electronic_permittivity": 4.01, "refractive_index_at_589_nm": 2.12, "refractive_index_at_589_nm_by_polarisation": {"at 28° from c": 1.78, "along b": 2.27, "at 45° from a": 2.28}, "birefringence_at_long_wavelengths": 0.395, "birefringence_at_589_nm": 0.501, "abbe_number": null, "onset_of_direct_absorption_at_1_per_μm_eV": 2.82, "onset_above_band_gap_eV": 0.61, "onset_of_direct_absorption_at_10_per_μm_eV": 3.39, "direct_absorption_at_589_nm_per_μm": 0, "efficiency_of_an_ideal_solar_cell_0.5_μm_thick_by_direct_absorption_percent": 5.4}, "ground_state": {"method": "r²SCAN", "program": "dft", "energy_above_hull_meV_per_atom": 98, "magnetic_order": "none"}, "notes_on_the_results": {"notes": ["Every transition is moved up by 0.76 eV, which makes the least direct gap 2.64 eV, as in HSE06. The band gap in HSE06 is 2.21 eV, and without phonons nothing is absorbed between the two.", "The transition across r²SCAN's least direct gap, at a point near k = (0.8, 0, 0.29), is forbidden or nearly so: its Kane energy 2|p|²/m is under 0.01 eV. The first transition at that point whose mean Kane energy is 1 eV or more lies 0.90 eV higher.", "Some polarisation reaches 1 per μm at 2.77 eV, and at 2.99 eV all of them do, a spread of 0.22 eV. The first polarisation lies at 33° from a and the last at 14° from c, 88° apart.", "Up to 10 eV, the mean ε₂, smoothed, has peaks of 5.6 at 4.2 eV, 5.2 at 8.5 eV and 5.7 at 9.8 eV.", "The mean index rises by 0.1229 from 656 to 486 nm, for an Abbe number of 9.1, which doesn't count, since the crystal absorbs at or near those wavelengths.", "Sunlight (AM1.5G) offers 10.5 mA/cm² above the band gap of 2.21 eV, of which a film 500 nm thick on a mirror, with no reflection at its front, absorbs 3.2 by direct transitions. With only the radiative loss of a perfect absorber with that gap, a film's efficiency would be 5.4%. With so indirect a gap a real film also absorbs with a phonon's help, as silicon does, and could be far more efficient."]}, "run_times": {"this_property": ["HSE06 single point with band energies (12 atoms, 75 k-points, bands at 7 k-points): 28 s on 16 vCPUs (AMD EPYC).", "r²SCAN single point with independent-particle optics, 2 runs (12 atoms, 72 k-points): 12 s (1 k-point for the optics, 21 empty bands) and 4.2 min (49 empty bands) on 4 vCPUs (AMD EPYC).", "Together these used 25 vCPU-minutes."]}}